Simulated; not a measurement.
{"formula": "LiSbBr4", "space_group": "P2/m", "property": "relaxed structure and formation energy", "method": {"name": "r²SCAN+rVV10", "program": "dft", "known_error": "On layered crystals in our tests, it missed measured formation enthalpies by 0.08 eV per atom and volumes by 1.9% on average. Its competing phases and elements may have used any of our builds. Put on one zero, their energies agreed within 0.13 meV per atom in nine of ten, but about one magnetic run in fifty ended in another state."}, "notes": ["A learned potential took the relaxation's first steps, and DFT finished it. No distortion of lower symmetry was looked for, except any that an order of spins or orbitals brings, so the crystal may be unstable against one.", "The values with spin–orbit coupling rest on a further run, with no atom moved. All the others leave it out.", "The hull is built from a list of measured and predicted phases of these elements, in the same method. Most of those were relaxed by a learned potential and then loosely by DFT, which in a few left the potential's cell as it was.", "A label such as Br1 counts that element's sites, in the structure's order.", "The formation energy is relative to bcc Li, rhombohedral Sb and solid Br₂.", "Our list of phases has no other structure of this formula, so none was compared.", "The gap of a halide in r²SCAN+rVV10 is typically 25 to 35% too narrow, by our tests."], "structure": {"cell": {"a": 6.872, "b": 3.995, "c": 6.686, "beta": 109.08}, "sites": [["Li", "1a", 0, 0, 0], ["Sb", "1e", 0.5, 0.5, 0], ["Br", "2m", 0.2475, 0, 0.7384], ["Br", "2n", 0.2364, 0.5, 0.2372]], "relaxed_in": "r²SCAN+rVV10", "before_relaxation": {"source": "a calculated one from the Alexandria database", "space_group": "P2/m", "cell": {"a": 7.045, "b": 4.061, "c": 7.237, "beta": 100.96}, "sites": [["Li", "1a", 0, 0, 0], ["Sb", "1e", 0.5, 0.5, 0], ["Br", "2m", 0.2907, 0, 0.7653], ["Br", "2n", 0.2042, 0.5, 0.2084]]}}, "values": {"formation_energy_eV_per_atom": -0.994, "energy_above_hull_meV_per_atom": 27, "cohesive_energy_eV_per_atom": 2.72, "band_gap_eV": 1.98, "gap_is_direct": false, "least_direct_gap_eV": 2.29, "density_g_per_cm3": 4.29, "volume_Å3_per_atom": 28.91, "magnetic_order": "none", "formation_energy_with_spin_orbit_eV_per_atom": -0.986, "band_gap_with_spin_orbit_eV": 1.89, "least_direct_gap_with_spin_orbit_eV": 2.17, "dimensions_of_bonding": 2, "is_polar": false, "nearest_neighbours_Å": {"Li–Br": 2.73, "Sb–Br": 2.77}, "neighbours": {"Li": "6 Br (4 at 2.73 and 2 at 2.81 Å) [LiBr₆ octahedron, angles 86 to 94°]", "Sb": "6 Br (2 at 2.77 and 4 at 2.84 Å) [SbBr₆ octahedron]", "Br1": "1 Li at 2.81 Å and 2 Sb at 2.84 Å", "Br2": "2 Li at 2.73 Å and 1 Sb at 2.77 Å"}, "shortest_distances_of_other_pairs_Å": {"Li–Sb": 3.97, "Li–Li": 4.0, "Sb–Sb": 4.0}, "lowest_mixture_of_other_formulas": [{"formula": "SbBr3", "space_group": "Pnma", "share_of_atoms": 0.667, "formation_energy_eV_per_atom": -0.663, "structure_is_from": "the Materials Project"}, {"formula": "LiBr", "space_group": "Fm-3m", "share_of_atoms": 0.333, "formation_energy_eV_per_atom": -1.736, "structure_is_from": "the Materials Project"}], "energy_above_that_mixture_meV_per_atom": 27}, "notes_on_the_results": {"notes": ["Through its 6 Br, Li shares edges with 2 Li and 4 Sb. Through its 6 Br, Sb shares edges with 4 Li and 2 Sb.", "The strongest bonds, judged by their lengths, form layers, and the shortest contact between those is Br–Br at 3.83 Å.", "No moments survive from a start with parallel spins.", "The band gap is indirect, from the zone-boundary point k = (0, 0.5, 0) to the zone-boundary point k = (0.5, 0, 0). The least direct gap lies at the zone-boundary point k = (0.5, 0, 0). Here k is in the reciprocal axes of the conventional cell."]}, "run_times": {"relaxation_and_ground_state": ["The learned potential PET-MAD, first guess at the structure, which DFT may not use (6 atoms): 11 s on 4 vCPUs (AMD EPYC).", "r²SCAN+rVV10 single point, 2 runs (6 atoms): 3 s (36 k-points) and 16 s (54 k-points, spin-polarised) on 4 vCPUs.", "r²SCAN+rVV10 relaxation, 2 runs (6 atoms, 54 k-points): 5 s (2 steps) and 12 s (8 steps) on 4 vCPUs (AMD EPYC).", "r²SCAN+rVV10 relaxation (6 atoms, 240 k-points, 5 steps): 12 s on 16 vCPUs (AMD EPYC).", "r²SCAN+rVV10 single point with band energies, 2 runs (6 atoms, 54 k-points): 7 s (bands at 50 k-points) and 11 s (bands at 125 k-points) on 4 vCPUs (Intel Xeon).", "r²SCAN+rVV10+SOC single point with band energies (6 atoms, 36 k-points, bands at 13 k-points): 8 s on 4 vCPUs (Intel Xeon Platinum 8488C).", "Together these used 8.1 vCPU-minutes."]}}